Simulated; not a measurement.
{"property": "how strain changes a point defect's energies", "host": "hcp Ti", "formula": "Ti", "defect": "Sc on a site of Ti", "symbol": "Sc_Ti", "method": "Plane-wave PAW DFT, in a supercell of 96 sites with 6×6×4 k-points, Methfessel–Paxton smearing of 0.2 eV and the defect's own symmetry, at 0 K and without vibrations, dispersion or spin–orbit coupling. It started on that site and was rattled and relaxed, and no other site was searched. PBEsol relaxed the atoms to 0.005 eV/Å without strain, and to 0.01 at each strain of the series. r²SCAN and RPBE each moved the atoms again, without strain. Each method has its own lattice and elastic constants, and its cutoff's middle is 390 eV in PBEsol, 450 eV in r²SCAN and 390 eV in RPBE. Each relaxed cell was searched for lower electronic states of that symmetry. A strained one starts from the unstrained structure and magnetic order, so another form may come lower under strain. Dipoles come from the stress less the perfect supercell's, averaged over the defect's own symmetry.", "known_error": "On about 4×4×4 k-points the main method (PBEsol, or RPBE in Fe, Co and Ni) missed 63 measured volumes of solutes and vacancies in elemental metals by just over 25% of their mean size on average, with every clear sign right, which narrowly fails a mark that was set beforehand. It was worst in iron and for both vacancies that were checked, whose contractions came out about twice the measured ones. No compound was checked. The series' departures from straight lines depend on the k-mesh, and are unsure.", "definitions": "Strain and stress are positive in tension. The conventional cell's a lies along x and its b in the plane of x and y, and tensors are listed as xx, yy, zz, yz, xz and xy. The elastic dipole is minus the formation energy's slope in the strain, with the atoms' chemical potentials fixed. The relaxation volume is that energy's slope in the pressure, where 1 Å³ is 6.24 meV/GPa. It's the crystal's change of volume at a fixed number of sites. An atom's listed neighbours are only its nearest, and may leave out bonds that are over about a tenth longer. Under biaxial strain the crystal is a film on the named plane with a free face, and under uniaxial stress a bar along the named direction with free sides, both by linear elasticity.", "notes": ["In this host the slopes under biaxial strain or uniaxial stress may depend on the k-mesh. In three of eight repeats on a finer k-mesh in non-cubic metals, a single defect's slope under biaxial strain or uniaxial stress moved by 12 to 17%, while its volume held."], "host_crystal": {"space_group": "P6_3/mmc", "a_b_c_Å": {"PBEsol": [2.901, 2.901, 4.589], "r²SCAN": [2.935, 2.935, 4.637], "RPBE": [2.967, 2.967, 4.695]}, "volume_per_atom_Å3": {"PBEsol": 16.72, "r²SCAN": 17.3, "RPBE": 17.89}, "bulk_modulus_GPa": {"PBEsol": 120, "r²SCAN": 118, "RPBE": 106}, "elastic_constants_in_PBEsol_GPa": {"C11": 178, "C12": 95, "C13": 82, "C33": 201, "C44": 41, "C66": 41}}, "structure_in_PBEsol": {"point_group_within_0.04_Å": "-6m2", "in_words": "One Sc has 12 Ti at 2.90 to 2.95 Å, and lies on a site of Ti, which in the perfect crystal has 12 neighbours at a mean 2.87 Å.", "nearest_atoms_Å": ["Sc 0.00 0.00 0.00", "Ti 1.50 -0.86 2.32", "Ti 1.50 -0.86 -2.32", "Ti 0.00 1.73 2.32", "Ti -1.50 -0.86 2.32", "Ti 0.00 1.73 -2.32", "Ti -1.50 -0.86 -2.32", "Ti -1.47 2.55 0.00", "Ti -2.95 0.00 0.00", "Ti 1.48 -2.55 0.00", "Ti 2.95 0.00 0.00", "Ti -1.48 -2.55 0.00", "Ti 1.47 2.55 0.00"]}, "elastic_dipole_eV": {"PBEsol": [4.1, 4.1, 3.1, 0.0, 0.0, 0.0], "r²SCAN": [4.5, 4.5, 3.3, 0.0, 0.0, 0.0], "RPBE": [4.1, 4.1, 3.2, 0.0, 0.0, 0.0]}, "relaxation_volume_Å3": {"PBEsol": 5.1, "r²SCAN": 5.6, "RPBE": 5.8}, "slopes_of_the_formation_energy": {"meV_per_%_of_biaxial_strain": {"(0 0 1)": {"PBEsol": -57, "r²SCAN": -64, "RPBE": -59}}, "meV_per_%_of_strain_under_uniaxial_stress": {"[1 0 0]": {"PBEsol": -16, "r²SCAN": -20, "RPBE": -18}}}, "agreement_of_the_methods": "Each of the defect's volumes and slopes has 3 methods. Of the 3 that aren't close to zero, they agree on every sign, and their range is a median 12% of the largest size.", "series_in_PBEsol": {"hydrostatic_pressure": {"volume_change_%": [-1.5, 0.0, 1.5], "pressure_GPa": [1.85, 0.0, -1.74], "defect": {"change_in_formation_energy_meV": [57, 0, -57], "mean_distance_from_Sc_to_its_12_nearest_Ti_Å": [2.906, 2.921, 2.937]}}, "biaxial_strain_on_(0 0 1)": {"strain_%": [-2.0, -1.0, 0.0, 1.0, 2.0], "stress_GPa": [-4.26, -2.1, 0.0, 2.02, 3.93], "volume_change_per_unit_strain": 1.18, "defect": {"change_in_formation_energy_meV": [114, 57, 0, -58, -118], "mean_distance_from_Sc_to_its_12_nearest_Ti_Å": [2.894, 2.908, 2.921, 2.935, 2.952]}}, "uniaxial_stress_along_[1 0 0]": {"strain_%": [-1.0, 0.0, 1.0], "stress_GPa": [-1.24, 0.0, 1.11], "volume_change_per_unit_strain": 0.34, "defect": {"change_in_formation_energy_meV": [19, 0, -14], "mean_distance_from_Sc_to_its_12_nearest_Ti_Å": [2.917, 2.921, 2.926]}}}, "run_times": ["PBEsol relaxation, in the DFT code (96 atoms): 134 s on 32 vCPUs (Intel Xeon).", "PBEsol relaxation and search for lower states of the perfect supercell, in the DFT code (96 atoms): 93 s on 32 vCPUs (AMD EPYC).", "PBEsol relaxation and search for lower states, in the DFT code (96 atoms): 300 s on 32 vCPUs (Intel Xeon).", "PBEsol relaxations and searches for lower states under strain of the perfect supercell, in the DFT code, 3 runs (96 atoms): 123 to 207 s each on 32 vCPUs (AMD EPYC).", "PBEsol relaxations and searches for lower states under strain, in the DFT code, 3 runs (96 atoms): 1,011 to 1,830 s each on 32 vCPUs (AMD EPYC, Intel Xeon).", "r²SCAN relaxation and search for lower states of the perfect supercell, in the DFT code (96 atoms): 90 s on 32 vCPUs (AMD EPYC).", "r²SCAN relaxation and search for lower states, in the DFT code (96 atoms): 531 s on 32 vCPUs (AMD EPYC).", "RPBE relaxation and search for lower states of the perfect supercell, in the DFT code (96 atoms): 54 s on 32 vCPUs (AMD EPYC).", "RPBE relaxation and search for lower states, in the DFT code (96 atoms): 251 s on 32 vCPUs (AMD EPYC)."]}